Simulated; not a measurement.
{"property": "capture of carriers at a defect's level", "host": "wurtzite ZnO", "formula": "ZnO", "space_group": "P6_3mc", "defect": "Na on a site of Zn next to S on a site of O", "symbol": "Na_Zn–S_O", "level": "(0/-1)", "series": ["Capture at the levels of Na_Zn–S_O in wurtzite ZnO", "Capture at the (0/-1) level of Na_Zn in wurtzite ZnO, alone and with a neighbouring defect", "Capture at the (0/-1) level of S_O in wurtzite ZnO, alone and with a neighbouring defect"], "method": "Every value is calculated by DFT, and not measured, in our plane-wave PAW DFT code. Each is under its method's name: the screened hybrid HSE06; DD-r²SCAN, which is r²SCAN with a share of 1/ε∞ = 0.229 of unscreened exact exchange; the middle-range hybrid HISS; or plain r²SCAN, whose gap is too narrow. The cell has 140 sites, on r²SCAN's lattice, with one mean-value k-point and smooth cutoffs centred on 510 eV (HSE06 and HISS) and 540 eV (DD-r²SCAN and r²SCAN). Each charge's start came from a search of many sites, shapes and spins in r²SCAN and HSE06, on an earlier build. HSE06 relaxed those starts. To find two states that a downhill path joins, one charge's structure is then given the other charge and relaxed. Each method relaxed both states at those spins, and followed each along the line through the minima, with closed shells kept unpolarised. Lower electronic states were searched for at both minima's structures, and not at the other points. The points take a looser SCF tolerance than the default, which moved a test's energy by under 0.2 meV. Where the carrier leaves its orbital on the defect, the difference of the two curves is extended as a straight line. Levels have Kumagai and Oba's correction (Phys. Rev. B 89, 195205), and count from that method's own band edges. The ions beyond the cell are added, as a second vibration that a point charge displaces, to the relaxation energies, Huang–Rhys factors, light, barriers and cross-sections. Cross-sections follow Alkauskas, Yan and Van de Walle (Phys. Rev. B 90, 075202), on each method's anharmonic curves. All take HSE06's electron–phonon coupling with the bands within 26 meV of the edge, uncorrected for the cell's charge, and a point charge's Sommerfeld factor at HSE06's harmonic mean mass. That analysis is by our own code. There is no spin–orbit coupling, dispersion term, vibrational entropy or narrowing of the gap by vibrations.", "lab_check": {"result": "This kind missed most of the marks that were set before it was compared with measurements. Only its levels passed. The figures are HSE06's, mostly for Si, Ge and GaN, and no gate oxide or silicon nitride was checked.", "levels": "Passed in HSE06 and DD-r²SCAN, and missed in the other two. 55 of 57 were found, and missed by 0.13 eV on average (10% of the gap), and by up to 0.67. DD-r²SCAN's missed by 0.13, HISS's by 0.18 and r²SCAN's by 0.28. Differences within a host missed by 0.14 eV, which is 90% of their mean size, though those over 0.2 eV had the right sign in 93% of pairs. The only three in oxides (Ga₂O₃ and ZnO) were all about 0.4 eV too shallow (34 to 71% of their depth). HSE06's gaps of GaN and AlN are 8% too narrow, and the other hybrids' 5 to 16% too wide. Oxides' gaps may be further off.", "relaxation_energies": "Missed. 20 were too large by 0.17 eV on average (53% of the measured mean), as an offset and not a factor, and the other hybrids' were larger still. In GaN about 0.07 eV of that comes from how the measured ones are defined. Changes within a host were good to 28%, and those over 0.1 eV had the right sign in 96% of pairs. Ten phonon energies were 37% too low, largely as they leave out the ions beyond the cell.", "light": "Missed. All 16 energies were too low, by 0.45 eV on average (17%; DD-r²SCAN's missed by 12% and HISS's by 11%) and by up to 1.3 in ZnO, though changes over 0.2 eV within a host all had the right sign. Ten widths in GaN were within 11% on average, but their order was unreliable.", "cross_sections": "Missed badly. 30 of 44 got a value. The 16 that release under three times their relaxation energy were off by a median factor of 10, and by up to 10⁵. The other 14 were off by a median factor of about 6,000, and by up to 10¹⁰ or more, nearly all too low, as were all 7 at attractive centres.", "barriers": "Missed. The cross-sections' own had a value for only 11, which missed by 0.02 eV on average, or as much as their size. Of the 16 classical barriers on the curves, 8 were under 0.1 eV, and the rest were 0.12 to 2.3 eV. So a high barrier or a small cross-section here doesn't show that the real capture is slow."}, "known_error": "A random sample, of 69 levels of 25 defects, was repeated in HSE06 in a cell about twice as large, at one k-point. In gaps over 2 eV the levels moved by 0.3% of the gap on average, the relaxation energies by 1.5% of their mean and the barriers by 5% of theirs. In narrower gaps those were 1.3%, 7% and 27%, the last mostly in a few cases. Cross-sections typically moved under twofold, but at worst by over 10⁵ (in Ge). By the later, fuller set of those repeats, about one in nine distances between the minima, and one in seven Huang–Rhys factors, moved by 10% or more. Searching 26 crossings in all coordinates changed their barriers by about 20% of their mean, and lowered 5 by over 0.1 eV. In a small cell, VASP's HSE06 repeated 172 sums of the two relaxation energies to 0.3% of their mean in the wider gaps, and to 0.5% in the narrower. In one more it ended in another electronic state, and was 55% higher. A barrier that rests on an extended curve is rough. Searching 61 defects again, with three times the random moves, found a lower state at 7 of their 183 stable charges (4%).", "definitions": "Q is the mass-weighted distance along the straight line from the higher charge's minimum (x = 0) to the lower's (x = 1). A charge's relaxation energy is its energy at the other's structure above its own minimum. Its phonon energy is from the cell's curvature along Q about that minimum, and its Huang–Rhys factor counts the phonons in its relaxation. A barrier on the curves is the least classical energy at which the two states meet, with the carrier at its band's edge. Tunnelling or a crossing off the line can make a real activation energy far lower, and a repulsive centre's field adds to it. Marcus's is (released − λ)²/4λ, for the mean relaxation energy λ, where the two are within twofold. A capture is inverted if it releases more than the final charge's relaxation energy. Light's energies are vertical ones, between the level and that band's edge. They're given where they lie in the gap and both charges keep the carrier on the defect, and don't show that it glows. A width is at half height, for a Gaussian. It takes one vibration along the line for all those in the cell, and so is narrower than they would give wherever soft and stiff ones both take part. A cross-section is for direct capture by many phonons alone, into one final structure, and is the coefficient over √(3kT/m), with the density-of-states mass. It leaves out capture through excited or hydrogen-like states, other vibrations, Auger capture and light, so a real one can be far larger. The carrier is taken to be in its band, though many oxides trap holes by themselves. A host's atom between the sites, with an empty site beside it, has sometimes just swung aside by about 1 Å, with its bonds whole. A small v is a vacancy.", "notes_with_values_in_HSE06_unless_they_name_another_method": ["Some of these results are doubtful; see the notes after them."], "band_gap_eV": {"HSE06": 2.54, "DD-r²SCAN": 3.35, "HISS": 3.46, "r²SCAN": 1.26}, "level_above_valence_band_eV": {"HSE06": 0.68, "DD-r²SCAN": 1.1, "HISS": 1.13}, "distance_between_the_minima_u½Å": {"HSE06": 2.42, "DD-r²SCAN": 2.53, "HISS": 2.61}, "longest_move_of_an_atom_Å": {"HSE06": 0.13, "DD-r²SCAN": 0.14, "HISS": 0.16}, "part_of_each_relaxation_energy_from_ions_beyond_the_cell_eV": 0.21, "states": [{"charge": 0, "net_spin_μB": 1, "structure_in_HSE06": "One S lies on a 4-fold site of O, with 3 Zn at 2.28 Å and 1 Na at 2.61 Å. One Na lies 0.58 Å from a 4-fold site of Zn, with 4 O at 2.13 to 2.56 Å and 1 S at 2.61 Å. Those two atoms are 2.61 Å apart.", "relaxation_energy_eV": {"HSE06": 0.49, "DD-r²SCAN": 0.58, "HISS": 0.68}, "phonon_energy_meV": {"HSE06": 21, "DD-r²SCAN": 23, "HISS": 24}, "Huang_Rhys_factor": {"HSE06": 16.0, "DD-r²SCAN": 19.0, "HISS": 22.0}}, {"charge": -1, "net_spin_μB": 0, "structure_in_HSE06": "One S lies on a 4-fold site of O, with 3 Zn at 2.22 Å and 1 Na at 2.50 Å. One Na lies 0.61 Å from a 4-fold site of Zn, with 4 O at 2.16 to 2.57 Å and 1 S at 2.50 Å. Those two atoms are 2.50 Å apart.", "relaxation_energy_eV": {"HSE06": 0.61, "DD-r²SCAN": 0.68, "HISS": 0.76}, "phonon_energy_meV": {"HSE06": 24, "DD-r²SCAN": 25, "HISS": 26}, "Huang_Rhys_factor": {"HSE06": 20.0, "DD-r²SCAN": 22.0, "HISS": 24.0}}], "electron_capture": {"reaction": "Na_Zn–S_O(0) + e⁻ → Na_Zn–S_O(-1)", "centre": "neutral", "energy_released_eV": {"HSE06": 1.86, "DD-r²SCAN": 2.25, "HISS": 2.33}, "Marcus's_barrier_eV": {"HSE06": 0.78, "DD-r²SCAN": 1.04, "HISS": 0.9}, "emitted_light_eV": {"HSE06": 1.25, "DD-r²SCAN": 1.57, "HISS": 1.57}, "its_width_at_0_K_eV": {"HSE06": 0.38, "DD-r²SCAN": 0.39, "HISS": 0.4}, "absorbed_light_that_frees_the_carrier_eV": {"HSE06": 2.35, "DD-r²SCAN": 2.83, "HISS": 3.01}, "doubts_on_the_cross_section": "In HSE06 the capture releases over three times its relaxation energy, where one vibration gives far too little, and other routes usually take over.", "direct_multiphonon_cross_section_at_300_K_cm²": {"HSE06": 2.9e-21, "DD-r²SCAN": 1e-23, "HISS": 2.1e-23}, "its_range_among_the_hybrids_in_decades": 2.5, "in_HSE06": {"coupling_eV_per_u½Å": 0.011, "coupling_taken_at": "Na_Zn–S_O(-1)", "Sommerfeld_factor_at_300_K": 1.0, "coefficient_at_300_K_cm³_per_s": 6.8e-14, "cross_section_cm²": {"150 K": 1.3e-22, "450 K": 3.7e-20}, "its_activation_energy_near_300_K_eV": 0.15}}, "hole_capture": {"reaction": "Na_Zn–S_O(-1) + h⁺ → Na_Zn–S_O(0)", "centre": "attractive", "energy_released_eV": {"HSE06": 0.68, "DD-r²SCAN": 1.1, "HISS": 1.13}, "barrier_rests_on_an_extended_curve_in": "HSE06, DD-r²SCAN and HISS", "barrier_on_the_curves_eV": {"HSE06": 0.03, "HISS": 0.09}, "Marcus's_barrier_eV": {"HSE06": 0.01, "DD-r²SCAN": 0.09, "HISS": 0.06}, "emitted_light_eV": {"HSE06": 0.19, "DD-r²SCAN": 0.52, "HISS": 0.45}, "its_width_at_0_K_eV": {"DD-r²SCAN": 0.34}, "absorbed_light_that_frees_the_carrier_eV": {"HSE06": 1.29, "DD-r²SCAN": 1.78, "HISS": 1.89}, "doubts_on_the_cross_section": "An attractive centre often captures much faster through its hydrogen-like states.", "direct_multiphonon_cross_section_at_300_K_cm²": {"HSE06": 5.1e-15, "DD-r²SCAN": 2.7e-16, "HISS": 1e-15}, "its_range_among_the_hybrids_in_decades": 1.3, "in_HSE06": {"coupling_eV_per_u½Å": 0.0048, "coupling_taken_at": "Na_Zn–S_O(0)", "Sommerfeld_factor_at_300_K": 15.0, "coefficient_at_300_K_cm³_per_s": 4.6e-08, "cross_section_cm²": {"150 K": 8.8e-15, "450 K": 3.7e-15}, "its_activation_energy_near_300_K_eV": -0.02}}, "agreement_between_methods": {"the_level_lies": {"in the gap's lower half": "HSE06, DD-r²SCAN and HISS"}, "the_lower_barrier_on_the_curves_is": {"the hole's": "HSE06, DD-r²SCAN and HISS"}, "the_electron's_capture_is": {"inverted": "HSE06, DD-r²SCAN and HISS"}, "the_hole's_capture_is": {"inverted": "HSE06, DD-r²SCAN and HISS"}, "range_of_λ_among_the_hybrids_as_percent_of_its_mean": 27}, "atoms_in_HSE06": {"orbital_that_takes_the_carrier": "By Löwdin's projections at x = 0.5 and one k-point, which can make like atoms differ, it has 57% on S1 (mostly p), 5% on O2 (mostly p) and 5% on O5 (mostly p), and 5% on the half of the atoms that is furthest from the defect.", "bonds_and_near_distances_that_change_most_Å_from_0_to_-1": ["S1–Na1 2.610 → 2.496", "Zn3–S1 2.284 → 2.220", "Zn2–S1 2.283 → 2.219", "Zn1–S1 2.280 → 2.220", "Zn4–O7 1.982 → 2.020", "O6–Zn2 1.931 → 1.969"], "columns": "atom | place at x = 0, in Å from the defect's middle | move to x = 1, in Å | moments at x = 0 and 1, in μB | Bader charges likewise", "nearest_atoms": ["S1 | 0.01 0.00 1.30 | 0.00 0.00 -0.13 | 0.62 0.00 | -0.65 -1.05", "Na1 | -0.01 0.00 -1.30 | 0.01 0.00 -0.02 | 0.02 0.00 | 0.84 0.84", "O1 | -1.84 -1.08 -1.43 | -0.02 -0.01 -0.06 | 0.03 0.00 | -1.32 -1.33", "O2 | 1.84 -1.07 -1.42 | 0.03 -0.02 -0.07 | 0.04 0.00 | -1.32 -1.33", "O3 | 0.01 2.13 -1.42 | 0.00 0.03 -0.06 | 0.03 0.00 | -1.32 -1.33", "Zn1 | 1.90 -1.10 1.94 | -0.10 0.06 0.01 | 0.02 0.00 | 1.24 1.21", "Zn2 | -1.89 -1.11 1.92 | 0.10 0.06 0.03 | 0.02 0.00 | 1.24 1.21", "Zn3 | 0.01 2.20 1.94 | 0.00 -0.12 0.02 | 0.02 0.00 | 1.24 1.20", "O4 | 0.01 0.00 -3.86 | 0.00 0.00 -0.04 | 0.00 0.00 | -1.32 -1.32", "Zn4 | 0.01 -0.01 4.44 | -0.01 0.00 -0.05 | 0.01 0.00 | 1.31 1.32", "O5 | -1.63 -0.96 3.87 | -0.02 -0.01 0.06 | 0.06 0.00 | -1.28 -1.31", "O6 | -1.66 -2.91 1.25 | 0.00 0.02 0.01 | 0.00 0.00 | -1.30 -1.31", "O7 | 0.01 -0.01 6.42 | 0.00 -0.01 -0.01 | 0.00 0.00 | -1.31 -1.31"]}, "curves_in_HSE06": {"columns": "x | Q in u½Å | the cell's energy in eV above its own minimum, of Na_Zn–S_O(0) | of Na_Zn–S_O(-1). Brackets mark a point that the curve leaves out, as one charge's electrons are changing their state there or before it, and a dash one that wasn't obtained.", "points": ["-2.71 | -6.54 | 2.605 | 5.239", "-2.01 | -4.85 | 1.406 | 3.540", "-1.34 | -3.23 | 0.610 | 2.168", "-0.67 | -1.63 | 0.151 | 1.124", "0.00 | 0.00 | 0.000 | 0.404", "0.25 | 0.60 | 0.019 | 0.228", "0.50 | 1.21 | 0.076 | 0.101", "0.75 | 1.81 | 0.165 | 0.025", "1.00 | 2.42 | 0.280 | 0.000", "1.59 | 3.84 | (0.577) | 0.141", "2.21 | 5.35 | – | 0.601", "2.85 | 6.89 | – | 1.401", "3.52 | 8.51 | – | 2.601"]}, "host_crystal": {"primitive_cell_Å": ["3.2354 0.0000 0.0000", "-1.6177 2.8020 0.0000", "0.0000 0.0000 5.2115"], "supercell_matrix": [[2, 4, -1], [1, -3, -1], [-4, -3, -1]], "nearest_image_Å": 12.4, "means_over_directions_in_r²SCAN": {"optical_permittivity": 4.36, "static_permittivity": 9.08, "mean_longitudinal_optical_phonon_meV": 70}, "masses_of_one_band_and_valley_in_HSE06": {"electron": {"density_of_states": 0.25, "harmonic_mean": 0.25}, "hole": {"density_of_states": 1.7, "harmonic_mean": 0.7}}}, "notes_on_the_results": {"notes_with_values_in_HSE06_unless_they_name_another_method": ["Na_Zn–S_O(0) is never the lowest charge (a negative U), by at least 0.25 eV: +1 and -1 are equal at 0.93 eV from the valence band's edge.", "In the search for starts this pair at -1 lay above its separated parts at every Fermi level, so there it isn't bound, and would last only while they can't move.", "In r²SCAN a carrier spread over the cell on relaxing, so there are no values."]}, "run_times": ["HSE06 relaxation and search for lower electronic states in our DFT code, 3 runs (140 atoms): 21 to 27 s each on one H100.", "HSE06 in our DFT code: both charges' relaxations, the points of both curves, and the searches for lower electronic states (140 atoms): 175 s on one H100.", "HSE06 relaxation of the perfect supercell, and band edges in the primitive cell, in our DFT code (140 atoms): 13 s on one H200.", "HSE06 electron–phonon couplings with the band edges in our DFT code (140 atoms): 109 s on one H100.", "DD-r²SCAN in our DFT code: both charges' relaxations, the points of both curves, and the searches for lower electronic states (140 atoms): 232 s on one H100.", "DD-r²SCAN relaxation of the perfect supercell, and band edges in the primitive cell, in our DFT code (140 atoms): 17 s on one H200.", "HISS in our DFT code: both charges' relaxations, the points of both curves, and the searches for lower electronic states (140 atoms): 252 s on one H100.", "HISS relaxation of the perfect supercell, and band edges in the primitive cell, in our DFT code (140 atoms): 26 s on one H200.", "r²SCAN in our DFT code: both charges' relaxations, the points of both curves, and the searches for lower electronic states (140 atoms): 672 s on 32 vCPUs (Intel Xeon 6975P-C).", "r²SCAN relaxation of the perfect supercell, and band edges in the primitive cell, in our DFT code (140 atoms): 12 s on 32 vCPUs (AMD EPYC)."]}